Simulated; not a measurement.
{"about": "The threshold displacement energy is the least kinetic energy that one atom of a crystal has to be given for a defect to be left behind. It decides which ions and electrons damage the crystal in plasma etching, ion implantation and electron microscopy, and it depends strongly on the direction of the kick.", "case": "Sb, bonded to 4 Al, in AlSb (zinc blende structure), kicked in one direction (random direction 2, along [−0.08 −1 −0.75], 33° from pointing at a bonded neighbour)", "series": ["Displacing Sb, bonded to 4 Al, in AlSb (zinc blende structure), as the kick's direction (indexed in cubic axes) changes", "Displacing an atom X, bonded to 4 A, in crystals AX of the zinc blende structure, with the kick's direction fixed (random direction 2, along [−0.08 −1 −0.75], 33° from pointing at a bonded neighbour), as the crystal changes"], "method": "Born–Oppenheimer molecular dynamics in r²SCAN, in VASP (plane waves to 300 eV, the PAW files Al, Sb, one mean-value k-point, no spin, and Gaussian smearing of 0.1 eV), in a cell of 144 atoms at the lattice constants of r²SCAN. One atom of the relaxed crystal is given the kick, and our own velocity Verlet integrator moves the atoms on VASP's forces. Friction on the half of the atoms that lie farthest from the kick stands in for the rest of the crystal. A trajectory ends once every atom is back on a site of its own element, though not necessarily its first one, or once the damage has stopped changing. What is left is then relaxed, and counts as damage if an atom is still out of place and the cell lies over 0.5 eV above the perfect one. The kick is raised in strides of 20%, or more while no atom gets far, and the first stride that leaves damage is halved. Where an atom first went over 1.8 bonds and came back, at under two thirds of the threshold, the kicks 9.5% on either side are tried too.", "limits": "The nuclei are classical and start at rest, with no thermal or zero-point motion, which would blur the threshold. The electrons stay in their lowest state without spin, so excited states and doping play no part. The cell as a whole is neutral, though a vacancy and an interstitial in it can take opposite charges. Damage counts as lasting if it's still there at the end, however small the barrier to its healing, so much of it may not survive at room temperature. A stronger kick doesn't always leave more damage, and a narrow window of damage can be missed between the kicks that were tried, or below them.", "tests_of_the_method": "The cell's size, the friction and the rules for ending a trajectory were tested without DFT, on 180 thresholds in eight classical models of Si, diamond, SiC, GaN, CdTe, quartz and MgO, against longer runs in cells of about 4,000 atoms with no friction, and with the damage relaxed in both. Of the thresholds for any damage, 60% were the same and 86% within 20%, but 8% differed by over a factor of 1.5, and those for a vacancy and an interstitial did about as well. In the same models a search in steps of 9.5% found a lower window of damage in a tenth of the cases, a median 30% lower. The PAW files' errors at short range are from two free atoms' energy in r²SCAN, in VASP at 400 eV, less that with all electrons, in PySCF. Of 24 relaxed vacancy–interstitial pairs that were drawn at random (in Al2O3, AlN, GaAs, Ge, MgO, Si3N4, SiC, SiGe, SiO2), and run for 0.5 ps at about 250 K, 24 lasted. ", "lab_check": "In tetrahedral semiconductors this method passed its check against measurements. It sets r²SCAN's least threshold for a vacancy and an interstitial, over 10 to 16 directions, against one study's least threshold for each atom, as measured by irradiation with electrons: Si in Si, 10.4 against 12.9 eV (−19%, Loferski and Rappaport, Phys. Rev. 111, 432 (1958)); Ge in Ge, 9.52 against 14.5 eV (−34%, Loferski and Rappaport, Phys. Rev. 111, 432 (1958)); C in diamond, 31.1 against 35 eV (−11%, Phys. Rev. B 14, 3690 (1976)); C in SiC (3C), 18 against 21 eV (−14%, Limoge, C. R. Physique 9, 370 (2008)); As in GaAs, 10.4 against 10 eV (+4%, Barry et al., IEEE Trans. Nucl. Sci. 37, 1726 (1990)); P in InP, 10.4 against 8 eV (+30%, Massarani and Bourgoin, Phys. Rev. B 34, 2470 (1986)); Ga in GaN, 23.7 against 19 eV (+25%, IEEE Trans. Nucl. Sci. (2002)). The median error is 19%, against a pass mark of 25%. Of the 13 pairs whose measured values differ by a factor of 1.5 or more, 11 are in the right order, against a mark of 80%, and the error in their log ratios is 32% of those ratios' size, against a mark of 50%. Our rule for an empty site was changed after InP's first results had been seen. That is 7 of the 14 atoms that were planned, and the rest were left out for their cost and their little use in chips. Indium in InP wasn't among them, as its two measurements disagree (3 to 4 eV, and 6.7), but our 10.4 eV is at least 55% over both, and with 6.7 the pairs' order would just miss its mark. Our damage may be among any element and has to last only a picosecond or less, whereas a measurement is put down to one element, and sees only defects that last far longer.", "crystal_in_r²SCAN": {"name": "AlSb (zinc blende structure)", "axes_in_which_directions_are_indexed_Å": {"a": [6.181, 0.0, 0.0], "b": [0.0, 6.181, 0.0], "c": [0.0, 0.0, 6.181]}, "volume_per_atom_Å³": 29.52, "masses_Da": {"Al": 26.98, "Sb": 121.76}, "shortest_distance_between_the_supercell's_images_Å": 18.0, "the_struck_atom's_bonds_Å": {"Al": [2.68, 2.68, 2.68, 2.68]}, "the_struck_atom's_Bader_charge": -1.7, "mean_Bader_charges": {"Al": 1.7, "Sb": -1.7}}, "direction": {"name": "random direction 2, along [−0.08 −1 −0.75], 33° from pointing at a bonded neighbour", "unit_vector": [-0.061, -0.8, -0.597], "atoms_near_its_line": [{"element": "Al", "ahead_Å": 0.22, "aside_Å": 2.67}, {"element": "Al", "ahead_Å": 2.25, "aside_Å": 1.45}, {"element": "Sb", "ahead_Å": 4.32, "aside_Å": 0.68}, {"element": "Al", "ahead_Å": 4.54, "aside_Å": 2.38}]}, "threshold_displacement_energy_in_r²SCAN": {"for_any_lasting_damage": {"eV": 23.7, "between_eV": [22.6, 24.8]}, "for_a_vacancy_and_an_interstitial": {"eV": 23.7, "between_eV": [22.6, 24.8]}, "about": "Each is the middle of the two kicks that it lies between. The second needs an empty site: one that is left over when as many sites as possible are each given an atom of their own, within 0.8 of their shortest bond, or 0.65 for an atom of another element that has a nearer site. The second is usually sought up to three times the first, or 153 eV. The first also counts switched bonds and swapped atoms, if they cost over 0.5 eV. Either counts damage among any of the crystal's elements, and not only the struck one."}, "kicks_tried_in_r²SCAN": [{"kick_eV": 6.91, "outcome": "no damage: the crystal healed", "farthest_move_of_the_struck_atom_Å": 1.93, "most_kinetic_energy_of_another_atom_eV": 1.4, "fs": 280, "steps": 64, "drift_in_energy_as_percent_of_the_kick": 0.6}, {"kick_eV": 8.29, "outcome": "no damage: the crystal healed", "farthest_move_of_the_struck_atom_Å": 2.16, "most_kinetic_energy_of_another_atom_eV": 1.7, "fs": 334, "steps": 78, "drift_in_energy_as_percent_of_the_kick": 0.4}, {"kick_eV": 9.95, "outcome": "no damage: the crystal healed", "farthest_move_of_the_struck_atom_Å": 2.35, "most_kinetic_energy_of_another_atom_eV": 2.0, "fs": 360, "steps": 86, "drift_in_energy_as_percent_of_the_kick": 0.7}, {"kick_eV": 11.9, "outcome": "no damage: the crystal healed", "farthest_move_of_the_struck_atom_Å": 2.54, "most_kinetic_energy_of_another_atom_eV": 2.4, "fs": 382, "steps": 95, "drift_in_energy_as_percent_of_the_kick": 0.0}, {"kick_eV": 14.3, "outcome": "no damage: the crystal healed", "farthest_move_of_the_struck_atom_Å": 2.77, "most_kinetic_energy_of_another_atom_eV": 2.8, "fs": 868, "steps": 200, "drift_in_energy_as_percent_of_the_kick": -0.2}, {"kick_eV": 17.2, "outcome": "no damage: the crystal healed", "farthest_move_of_the_struck_atom_Å": 3.01, "most_kinetic_energy_of_another_atom_eV": 3.8, "fs": 1221, "steps": 276, "drift_in_energy_as_percent_of_the_kick": -0.2}, {"kick_eV": 20.6, "outcome": "no damage: the crystal healed", "farthest_move_of_the_struck_atom_Å": 3.22, "most_kinetic_energy_of_another_atom_eV": 5.4, "fs": 929, "steps": 223, "drift_in_energy_as_percent_of_the_kick": -0.3}, {"kick_eV": 22.6, "outcome": "no damage: the crystal healed as it was relaxed", "farthest_move_of_the_struck_atom_Å": 3.33, "most_kinetic_energy_of_another_atom_eV": 6.4, "fs": 1279, "steps": 290, "drift_in_energy_as_percent_of_the_kick": -0.4}, {"kick_eV": 24.8, "outcome": "damage (empty sites: 1 Al; atoms between sites or sharing one: 1 Al)", "farthest_move_of_the_struck_atom_Å": 4.75, "most_kinetic_energy_of_another_atom_eV": 7.5, "stored_energy_eV": 3.84, "fs": 2102, "steps": 466, "drift_in_energy_as_percent_of_the_kick": -0.4}], "course_of_the_weakest_damaging_kick_in_r²SCAN": {"kick_eV": 24.8, "columns": ["fs", "the struck atom's distance from its site, Å", "its kinetic energy, eV", "the cell's potential energy, eV"], "rows": [[8.43, 0.52, 23.4, 1.34], [10.27, 0.64, 22.7, 1.97], [16.02, 0.97, 19.87, 3.95], [24.36, 1.41, 16.3, 4.7], [34.54, 1.9, 13.78, 6.13], [50.97, 2.56, 6.33, 11.87], [75.66, 2.99, 2.33, 11.34], [116.01, 3.33, 0.63, 15.5], [173.01, 3.43, 0.01, 17.73], [255.8, 3.24, 0.15, 18.74], [382.16, 2.58, 0.97, 15.53], [575.26, 2.35, 0.4, 13.35], [863.75, 2.48, 0.24, 12.67], [1291.5, 2.58, 0.33, 10.02], [1936.32, 4.7, 0.25, 7.18]], "highest_potential_energy": {"eV": 19.42, "as_percent_of_the_kick": 78, "fs": 231.4, "the_struck_atom's_distance_from_its_site_Å": 3.31}, "most_kinetic_energy_of_another_atom": {"element": "Sb", "eV": 7.48, "fs": 70.6}, "closest_approaches_Å": {"Al–Al": 2.09, "Al–Sb": 2.06, "Sb–Sb": 2.09}, "error_of_the_PAW_files_for_two_free_atoms_that_close_as_percent_of_the_kick": {"Al–Sb": 0.1, "Sb–Sb": -0.2}}, "what_it_leaves_in_r²SCAN": {"kick_eV": 24.8, "the_struck_atom_ends": "on another site of its own element, 4.1 Å from its start", "empty_sites": [{"element": "Al", "from_the_struck_atom's_site_Å": 2.68}], "atoms_out_of_place": 1, "those_atoms": [{"atom": "another Al (number 0)", "moved_Å": 5.09, "nearest_site": "Sb", "from_that_site_Å": 2.41, "from_the_nearest_empty_site_or_its_periodic_image_Å": 5.09, "neighbours_Å": [["Sb", 2.69], ["Sb", 2.79], ["Sb", 2.8], ["Sb", 2.8], ["Al", 3.02], ["Al", 3.02]]}], "atoms_that_took_a_like_atom's_site": 2, "stored_energy_eV": 3.84, "stored_as_percent_of_the_kick": 15}, "energies_by_method": {"about": "Single points in VASP, without spin, on the r²SCAN structures from the kick of 24.8 eV, each less the perfect cell's energy in the same method. They show how far the methods agree on the energies behind the threshold, and aren't thresholds themselves.", "potential_energy_of_its_highest_frame": {"r²SCAN": {"eV": 19.42}, "PBEsol": {"eV": 16.14, "percent_over_r²SCAN": -16.9}, "RPBE": {"eV": 16.92, "percent_over_r²SCAN": -12.9}, "HSE06": {"eV": 19.95, "percent_over_r²SCAN": 2.7}, "with_other_settings": {"r²SCAN on four k-points": {"eV": 19.39, "percent_over_r²SCAN": -0.2}}, "the_methods_agree_on_its_sign": true}, "energy_stored_in_the_relaxed_damage": {"r²SCAN": {"eV": 3.84}, "PBEsol": {"eV": 3.15, "percent_over_r²SCAN": -18.1}, "RPBE": {"eV": 3.17, "percent_over_r²SCAN": -17.5}, "HSE06": {"eV": 4.11, "percent_over_r²SCAN": 7.1}, "with_other_settings": {"r²SCAN on four k-points": {"eV": 3.86, "percent_over_r²SCAN": 0.6}}, "the_methods_agree_on_its_sign": true}, "spin": "In r²SCAN, a start from parallel moments on the atoms around the damage finds no lower state with spin."}, "projectiles_from_r²SCAN's_threshold_for_any_damage": {"about": "The least energy with which each could hand a free atom of this element 23.7 eV, in one head-on collision. These aren't a real ion's thresholds: it loses energy on its way in and pushes on several atoms at once, but in a compound can hand on more by way of another element's atom.", "ions_eV": {"H": 728.0, "He": 192.0, "B": 79.1, "F": 50.7, "Ar": 31.9, "As": 25.1, "Xe": 23.7}, "electron_keV": 756.0}, "structures": {"about": "Lengths are in Å, positions are Cartesian, and atoms are counted from 0.", "primitive_cell": {"symbols": ["Al", "Sb"], "cell": [[0.0, 3.0907, 3.0907], [3.0907, 0.0, 3.0907], [3.0907, 3.0907, 0.0]], "positions": [[0.0, 0.0, 0.0], [1.5453, 1.5453, 1.5453]]}, "struck_atom_of_the_primitive_cell": 1, "supercell_in_primitive_vectors": [[-5, 2, 2], [-2, 5, -1], [2, 1, -5]], "struck_atom_of_the_supercell": {"number": 1, "starts_at": [16.999, -10.817, -1.545]}, "supercell_after_the_kick_of_24.8_eV": {"symbols": ["Al", "Sb", "Al", "Sb", "Al", "Sb", "Al", "Sb", "Al", "Sb", "Al", "Sb", "Al", "Sb", "Al", "Sb", "Al", "Sb", "Al", "Sb", "Al", "Sb", "Al", "Sb", "Al", "Sb", "Al", "Sb", "Al", "Sb", "Al", "Sb", "Al", "Sb", "Al", "Sb", "Al", "Sb", "Al", "Sb", "Al", "Sb", "Al", "Sb", "Al", "Sb", "Al", "Sb", "Al", "Sb", "Al", "Sb", "Al", "Sb", "Al", "Sb", "Al", "Sb", "Al", "Sb", "Al", "Sb", "Al", "Sb", "Al", "Sb", "Al", "Sb", "Al", "Sb", "Al", "Sb", "Al", "Sb", "Al", "Sb", "Al", "Sb", "Al", "Sb", "Al", "Sb", "Al", "Sb", "Al", "Sb", "Al", "Sb", "Al", "Sb", "Al", "Sb", "Al", "Sb", "Al", "Sb", "Al", "Sb", "Al", "Sb", "Al", "Sb", "Al", "Sb", "Al", "Sb", "Al", "Sb", "Al", "Sb", "Al", "Sb", "Al", "Sb", "Al", "Sb", "Al", "Sb", "Al", "Sb", "Al", "Sb", "Al", "Sb", "Al", "Sb", "Al", "Sb", "Al", "Sb", "Al", "Sb", "Al", "Sb", "Al", "Sb", "Al", "Sb", "Al", "Sb", "Al", "Sb", "Al", "Sb"], "cell": [[12.3627, -9.272, -9.272], [12.3627, -9.272, 9.272], [-12.3627, -9.272, 9.272]], "positions": [[18.39, -15.29, -6.03], [16.85, -13.74, -4.47], [15.35, -15.38, -0.05], [16.99, -13.9, 1.5], [15.44, -18.55, 3.08], [16.99, -16.99, 4.62], [18.52, -15.43, 3.06], [20.08, -13.91, 4.62], [15.44, -21.64, 6.18], [17.02, -20.1, 7.73], [9.28, -9.26, -6.18], [10.85, -7.75, -4.62], [9.31, -12.37, -3.09], [10.87, -10.83, -1.57], [12.46, -9.36, -3.18], [13.92, -7.78, -1.56], [9.29, -15.46, 0.01], [10.85, -13.89, 1.51], [12.47, -12.45, -0.11], [13.92, -10.83, 1.48], [9.26, -18.54, 3.1], [10.81, -16.99, 4.64], [12.35, -15.46, 3.07], [13.9, -13.9, 4.62], [15.45, -12.36, 3.05], [16.99, -10.82, 4.61], [9.26, -21.62, 6.18], [10.81, -20.08, 7.73], [12.35, -18.55, 6.18], [13.9, -16.97, 7.72], [15.44, -15.45, 6.15], [16.97, -13.89, 7.71], [9.25, -24.71, 9.27], [10.81, -23.18, 10.82], [6.18, -9.27, -3.11], [7.75, -7.74, -1.56], [3.09, -15.47, 0.0], [4.64, -13.93, 1.55], [6.18, -12.39, 0.01], [7.76, -10.82, 1.52], [9.32, -9.3, -0.04], [10.84, -7.75, 1.52], [2.99, -18.59, 3.17], [4.63, -17.03, 4.65], [6.16, -15.48, 3.11], [7.73, -13.92, 4.62], [9.29, -12.4, 3.07], [10.83, -10.83, 4.6], [12.41, -9.3, 3.06], [13.92, -7.74, 4.63], [6.11, -18.58, 6.29], [7.73, -16.99, 7.72], [9.27, -15.45, 6.19], [10.82, -13.9, 7.73], [12.37, -12.37, 6.19], [13.91, -10.81, 7.73], [6.1, -21.52, 9.23], [7.72, -20.08, 10.82], [9.26, -18.53, 9.28], [10.81, -16.99, 10.82], [-0.01, -12.37, -0.01], [1.52, -10.83, 1.57], [3.01, -9.35, -0.07], [4.62, -7.73, 1.54], [6.18, -6.18, -0.08], [7.72, -4.61, 1.54], [-0.01, -15.47, 3.08], [1.54, -13.93, 4.64], [3.08, -12.39, 3.09], [4.62, -10.83, 4.65], [6.19, -9.35, 3.09], [7.73, -7.73, 4.67], [3.09, -15.48, 6.18], [4.64, -13.93, 7.73], [6.18, -12.39, 6.18], [7.71, -10.83, 7.73], [9.36, -9.35, 6.25], [10.82, -7.7, 7.74], [3.18, -18.63, 9.17], [4.63, -17.02, 10.79], [6.19, -15.46, 9.29], [7.73, -13.91, 10.83], [9.28, -12.37, 9.29], [10.81, -10.82, 10.82], [6.18, -18.53, 12.36], [7.73, -16.99, 13.91], [0.0, -6.17, 0.03], [1.52, -4.59, 1.56], [3.08, -3.08, 0.01], [4.6, -1.51, 1.55], [-3.1, -12.35, 3.09], [-1.55, -10.82, 4.65], [-0.01, -9.25, 3.11], [1.52, -7.71, 4.68], [3.02, -6.13, 3.14], [4.5, -1.72, 7.54], [-3.08, -15.46, 6.14], [-1.53, -13.94, 7.72], [0.01, -12.36, 6.18], [1.55, -10.82, 7.74], [3.09, -9.26, 6.19], [4.6, -7.71, 7.75], [6.14, -6.12, 6.27], [7.72, -4.58, 7.76], [0.05, -15.48, 9.25], [1.56, -13.92, 10.81], [3.11, -12.37, 9.27], [4.64, -10.81, 10.81], [6.17, -9.25, 9.27], [7.72, -7.72, 10.82], [3.11, -15.47, 12.35], [4.64, -13.91, 13.91], [6.19, -12.35, 12.37], [7.74, -10.82, 13.92], [3.1, -18.55, 15.45], [4.64, -17.0, 16.99], [0.0, 0.0, 0.02], [1.55, 1.54, 1.55], [-3.06, -6.16, 3.12], [-1.49, -4.63, 4.64], [0.05, -2.97, 3.17], [1.74, -1.72, 4.77], [-6.19, -12.36, 6.15], [-4.66, -10.81, 7.72], [-3.09, -9.26, 6.19], [-1.54, -7.72, 7.72], [0.06, -6.09, 6.29], [1.74, -4.49, 7.54], [-3.01, -12.29, 9.19], [-1.54, -10.81, 10.83], [0.0, -9.26, 9.27], [1.55, -7.73, 10.81], [-3.02, -15.46, 12.35], [-1.54, -13.89, 13.92], [0.01, -12.37, 12.35], [1.54, -10.82, 13.91], [0.02, -15.46, 15.44], [1.55, -13.91, 17.0], [-6.17, -6.17, 6.19], [-4.62, -4.64, 7.73], [-6.19, -9.27, 9.29], [-4.64, -7.72, 10.82], [-6.23, -12.27, 12.41], [-4.64, -10.78, 13.95]]}}, "run_times": ["r²SCAN relaxation of the crystal's own cell in VASP (2 atoms): 74 s on 16 vCPUs (Intel Xeon).", "r²SCAN relaxation in VASP (144 atoms): 1,142 s on 32 vCPUs (AMD EPYC).", "a leg of a r²SCAN trajectory in VASP, 18 runs (144 atoms): 1,818 to 3,663 s each on 32 vCPUs (AMD EPYC, Intel Xeon).", "r²SCAN relaxation after a trajectory, in VASP, 2 runs (144 atoms): 229 to 643 s each on 32 vCPUs (AMD EPYC, Intel Xeon).", "single points in VASP (r²SCAN, PBEsol, RPBE), 3 runs (144 atoms): 152 to 188 s each on 32 vCPUs (AMD EPYC, Intel Xeon).", "single point in VASP (r²SCAN), 4 runs (144 atoms): 202 to 410 s each on 32 vCPUs (AMD EPYC, Intel Xeon).", "single points in VASP (r²SCAN, HSE06), 3 runs (144 atoms): 1,469 to 1,514 s each on 32 vCPUs (AMD EPYC, Intel Xeon).", "r²SCAN single point in VASP, with Bader's charges by critic2 (144 atoms): 187 s on 32 vCPUs (AMD EPYC)."]}